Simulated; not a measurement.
{"formula": "La10Si8O3", "space_group": "P6/mmm", "property": "dilute substitutional solute", "of": {"solute": "Cu"}, "method": {"name": "r²SCAN supercell, relaxed in a fixed cell and corrected for its strain", "program": "dft", "known_error": "In pure non-magnetic metals, plain r²SCAN missed 22 measured heats of solution by 0.13 eV on average and up to 0.5, 32 changes of volume by 0.6 Å³ and up to 3.8, with transition metals' the worst, and 18 bindings with a vacancy by 0.07 eV and up to 0.2, and all three heats at saturation were 0.3 to 0.7 eV too high; no compound was checked."}, "notes": ["One atom of Cu took the place of one of Si or La or O in a supercell of 63 atoms that repeats every 11.0 Å, and the atoms were relaxed in the fixed cell. Each of six unlike sites was calculated.", "An element's sites are numbered in the order in which the structure lists them."], "values": {"replaces": "Si", "site": ["Si", "6k", 0.2172, 0, 0.5], "heat_of_solution_from_its_element_eV": -0.11, "chemical_potential_of_the_replaced_atom_for_that_heat_from_its_element_eV": -1.13, "heat_of_solution_at_saturation_eV": 0.39, "change_of_volume_Å3_per_solute_atom": -0.4}, "structure": {"cell": {"a": 10.982, "c": 4.679}, "sites": [["La", "1a", 0, 0, 0], ["La", "3g", 0.5, 0, 0.5], ["La", "6l", 0.2097, 0.4194, 0], ["Si", "2d", "1/3", "2/3", 0.5], ["Si", "6k", 0.2172, 0, 0.5], ["O", "3f", 0.5, 0, 0]], "relaxed_in": "r²SCAN", "starting_structure": "a measured one from the Crystallography Open Database"}, "ground_state": {"method": "r²SCAN", "program": "dft", "energy_above_hull_meV_per_atom": 8, "magnetic_order": "none"}, "notes_on_the_results": {"notes": ["Its heat of solution on Si2 is −0.11 eV, counted from fcc Cu (space group Fm-3m), so dissolving it gives off heat. That is for the growth of the host that favours the solute most, with a chemical potential, counted from the element at 0 K, of −1.13 eV for Si, in equilibrium with solid LaSi from the Materials Project and solid La₄Si₃ (structure by analogy). The heat would be 0.42 eV on Si1, 1.15 eV on La3, 1.31 eV on La2, 1.44 eV on O and 3.36 eV on La1, in the growth that favours each. So those differences needn't be site preferences. The Cu prefers the site of Si2 to that of O by 1.54 eV where the host is grown poorest in Si or O, and the site of Si2 to that of La3 by 0.75 eV where it is poorest in La. At saturation the heat on Si2 is 0.39 eV, with chemical potentials, counted from the elements at 0 K, of −0.50 eV for Cu and −1.13 eV for Si, in equilibrium with solid LaSi from the Materials Project, solid La₄Si₃ (structure by analogy) and solid La₂CuSi₃ from Alexandria. That heat depends on how stable solid La₄Si₃ and solid La₂CuSi₃ really are, for which only a predicted structure was used. The higher the heat at saturation, the less dissolves.", "With the Cu on Si2, relaxing moves the nearest atoms: 2 Si by 0.04 Å inwards. The Cu ends 0.05 Å off the site, and as nearest neighbours has 2 Si at 2.32 Å. By the cell's stress and the host's bulk modulus, each atom of Cu would shrink the crystal by 0.4 Å³, or 2% of a mean atom's volume. The solute is set against the supercell relaxed without it, which lies 0.07 eV under the undistorted crystal. The Cu has next to no moment.", "On Si1 the Cu would change the volume by −5.1 Å³, and has 9 La at 2.93 to 3.41 Å. On La3 it would change the volume by −6.8 Å³, ends 1.40 Å off the site, and has 4 Si at 2.59 Å and 1 La at 2.80 Å. On La2 it would change the volume by −11.7 Å³, ends 0.92 Å off the site, and has 1 O at 2.30 Å and 2 Si at 2.47 Å. On O it would change the volume by +19.5 Å³, and has 6 La at 2.49 to 2.96 Å.", "No site between the atoms was calculated. Each cell was relaxed again after the Cu had been pushed 0.3 Å off its place, so that no symmetry could hold it. That lowered the cell's energy by 0.63 eV for the lone Cu on La2, 0.07 eV for the lone Cu on O and 1.11 eV for the lone Cu on La1, and the results above are for those forms. A lower form may still have been missed. Zero-point motion and the entropy of vibrations are left out."]}, "run_times": {"this_property": ["Choice of a supercell: 3 s on 16 vCPUs (AMD EPYC).", "r²SCAN single point, 27 runs: from 15 s (21 atoms, 324 k-points) to 5.7 min (63 atoms, 108 k-points) on 16 vCPUs (AMD EPYC), summing to 67 min.", "r²SCAN relaxation in a fixed cell, 21 runs (63 atoms, 18 k-points): from 22 s (4 steps) to 3.1 min (9 steps) on 16 vCPUs (AMD EPYC), summing to 33 min.", "Together these used 27 vCPU-hours.", "Its runs, timed or not, include those on the perfect crystal, but not any shared ones behind its elements' energies and its competing phases."]}}